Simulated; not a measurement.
{"title": "CCl₄ breaking its C–Cl bond, on bare monoclinic ZrO₂(-111)", "sort": "an etchant's dissociation", "process": "chemical etching, by neutral molecules or atoms in a vacuum, with no ions, light or solvent", "equation": "the surface + CCl₄(g) → CCl₃ (near the surface, with no covalent bond to it) + Cl (on 1 Zr), where the CCl₃ is held as a cation, with a Bader charge of +0.6", "notation": "A star marks an atom that is bound to the rest of the solid, a dot a dangling bond, and (g) one molecule or atom in the gas.", "surface": "bare monoclinic ZrO₂(-111).", "molecules": ["CCl₄, carbon tetrachloride"], "series": [{"series": "A molecule breaks one of its bonds on a bare surface (the surface: bare monoclinic ZrO₂(-111))", "what_changes": "the etchant", "here": "CCl₄"}, {"series": "A molecule breaks one of its bonds on a bare surface (the etchant: CCl₄)", "what_changes": "the surface and its site", "here": "bare monoclinic ZrO₂(-111)"}], "method": {"slab": "The slab was cut from the bulk crystal, with 3 trilayers, of which the lowest is held. Its back is bare and relaxed. For this record DFT relaxed all but the 36 held atoms of the slab's 108 (Zr₃₆O₇₂), in a periodic cell of 11.97 by 12.18 Å at 114° (1.33 nm²) that is 25 Å high.", "dft": "Plane-wave PAW DFT, with a cutoff of 540 eV (around which the plane waves fade out), the Γ point alone, Gaussian smearing of 0.01 eV and a dipole correction. Each gas is one molecule in a box, at the same cutoff. Structures were converged on r²SCAN+rVV10's own forces, to 0.03 eV/Å unless a doubt says otherwise, by our optimiser, in which a learned potential only chooses the next point. Each energy is then a single point with a search for lower electronic states, magnetic ones included. The values in HSE06-D3(BJ), rev-vdW-DF2 and RPBE are such single points on r²SCAN+rVV10's structures, and not those methods' own minima or saddles. RPBE has no dispersion term, so can put a state that dispersion binds, as it does a large adsorbed molecule, far too high.", "search": "Paths were searched with the potential PET-MAD (PET-MAD-S 1.6, learned from r²SCAN without spin), with D3(BJ) added. From 15 choices of reacting atoms it relaxed 102 poses with the bonds half made, tried to climb from 9 of them to saddles, and drove the bonds from 10 other starts, and found 11 paths, repeats included. 3 of the lowest paths were then tried in DFT. The record gives one that runs downhill from the gas if there is one, and otherwise the lowest, preferring those without side reactions. Each saddle has a negative curvature in DFT, and was followed down on both sides. A lower path, or another reaction altogether, may exist. Any barrier between the gas and the path's start wasn't searched for in DFT. Beside those counts, a second search from 25 new starts, with another learned potential, offered DFT two further paths. The lowest product was sought from poses of the whole gas, and then by 637 relaxations in another learned potential, with the fragments set down at random sites or as in like cases' products. DFT relaxed 4 of the forms that those searches gave. The times that are listed leave out those searches' runs on the potentials.", "zero_point_terms": "They are harmonic, from the vibrations of 14 atoms at and around the reacting bonds, with all the others held.", "warnings": "The optimiser's points go through the program's interface for dynamics, which can warn of a trajectory's energy whenever the search jumps to an unrelated structure. A real change of electronic state at a given structure shows against its single point, and is then listed as a doubt."}, "known_errors": ["This sort of step hasn't been checked against measurements. Where 17 saddles from the same search were set against experiments, mostly for small molecules on silicon and metals, r²SCAN+rVV10's energy from the gas was off by 0.38 eV on average (70% of their mean size), and too low in 16.", "In a random 44 steps with a whole barrier, a harder search from another seed moved that by a mean 0.04 eV (3%), and lowered no highest saddle by over 0.05 eV, but in two it found only a barrier 0.3 or 0.5 eV (5 or 48%) higher. Of eight with a partial or stray path, it lowered one by 1.05 eV (75% of those barriers' mean). Of 11 with no barrier, it gave a saddle in one. ", "Energies are electronic ones, extrapolated to no smearing, with no zero-point, thermal or entropy terms and no spin–orbit coupling. They hold for this slab and coverage, and the slab's size wasn't varied for this case.", "The usual search tries only some starts, at nearby pairs of sites, so for a dissociation it can miss a much easier route, such as an attack from another side or by a farther atom."], "reacting_bonds": {"mechanism_searched": "One C–Cl bond parts. The halves were drawn towards open atoms of the surface, but are free to end anywhere, or to part further.", "site_and_mechanism": "with Cl drawn to Zr and C to O", "bonds_to_break": ["Cl110–C109"], "pairs_that_the_search_drew_together": ["Zr97–Cl110", "O103–C109"]}, "outcome": "One saddle was found on the path. The lowest product found with no other bond of the gas parted is CCl₃ (on 1 O and 2 Zr) + Cl (on 2 Zr).", "values": [{"quantity": "barrier", "definition": "The energy of the saddle less that of the adsorbed complex. The path itself starts 0.09 eV above the latter, and no barrier between those two was calculated.", "eV": {"r²SCAN+rVV10": 1.07, "HSE06-D3(BJ)": 1.3, "rev-vdW-DF2": 1.01, "RPBE": 1.01}, "agreement": "The slab's 3 methods with dispersion span 0.29 eV, or 27% of r²SCAN+rVV10's value.", "zero_point_term_to_add_eV": {"r²SCAN+rVV10": -0.01}}, {"quantity": "saddle's energy from the gas", "definition": "The energy of the saddle less that of the reactants apart. It's negative where the saddle lies below the gas's level.", "eV": {"r²SCAN+rVV10": 0.25, "HSE06-D3(BJ)": 0.42, "rev-vdW-DF2": 0.35, "RPBE": 1.36}, "agreement": "The slab's 3 methods with dispersion agree on the sign, and span 0.17 eV, or 68% of r²SCAN+rVV10's value. RPBE, without dispersion, has the same sign as r²SCAN+rVV10.", "zero_point_term_to_add_eV": {"r²SCAN+rVV10": 0.01}}, {"quantity": "reverse barrier", "definition": "The energy of the saddle less that of the path's end.", "eV": {"r²SCAN+rVV10": 0.13, "HSE06-D3(BJ)": 0.11, "rev-vdW-DF2": 0.1, "RPBE": -0.1}, "agreement": "The slab's 3 methods with dispersion span 0.03 eV, or 23% of r²SCAN+rVV10's value. RPBE, without dispersion, has the opposite sign to r²SCAN+rVV10.", "zero_point_term_to_add_eV": {"r²SCAN+rVV10": -0.01}}, {"quantity": "largest rise", "definition": "Each method's own largest rise from one state to a later one, between the reactants and the products, among the states that it calculated. In r²SCAN+rVV10 it's from the adsorbed complex to the saddle.", "eV": {"r²SCAN+rVV10": 1.07, "HSE06-D3(BJ)": 1.3, "rev-vdW-DF2": 1.01, "RPBE": 1.46}, "agreement": "The slab's 3 methods with dispersion span 0.29 eV, or 27% of r²SCAN+rVV10's value.", "zero_point_term_to_add_eV": {"r²SCAN+rVV10": -0.01}}, {"quantity": "adsorption energy", "definition": "The energy of the adsorbed complex less that of the reactants apart. It's negative where the gas binds, before it reacts. Only places near the reacting sites were searched.", "eV": {"r²SCAN+rVV10": -0.81, "HSE06-D3(BJ)": -0.88, "rev-vdW-DF2": -0.65, "RPBE": 0.35}, "agreement": "The slab's 3 methods with dispersion agree on the sign, and span 0.23 eV, or 28% of r²SCAN+rVV10's value. RPBE, without dispersion, has the opposite sign to r²SCAN+rVV10.", "zero_point_term_to_add_eV": {"r²SCAN+rVV10": 0.02}}, {"quantity": "reaction energy", "definition": "The energy of the path's end less that of the reactants apart. It's negative where the step releases energy. The product is the minimum in which this path ends, and may not be the lowest.", "eV": {"r²SCAN+rVV10": 0.13, "HSE06-D3(BJ)": 0.31, "rev-vdW-DF2": 0.25, "RPBE": 1.46}, "agreement": "The slab's 3 methods with dispersion agree on the sign, and span 0.18 eV, or 138% of r²SCAN+rVV10's value. RPBE, without dispersion, has the same sign as r²SCAN+rVV10.", "zero_point_term_to_add_eV": {"r²SCAN+rVV10": 0.02}}, {"quantity": "reaction energy to the lowest product found", "definition": "The energy of the same bond's splitting, to the lowest product of a separate search over sites and conformers, which a learned potential proposed and DFT relaxed. No path to that product was calculated. This case's series take this value. In it C109 is bonded to O107, Cl112, Cl113 and Cl111; Cl110 is bonded to Zr90 and Zr82.", "eV": {"r²SCAN+rVV10": -3.32, "HSE06-D3(BJ)": -3.38, "rev-vdW-DF2": -2.85, "RPBE": -1.36}, "agreement": "The slab's 3 methods with dispersion agree on the sign, and span 0.53 eV, or 16% of r²SCAN+rVV10's value. RPBE, without dispersion, has the same sign as r²SCAN+rVV10."}], "rate_constants": {"about": "log₁₀ of rates in s⁻¹ over one saddle at one site, by harmonic transition-state theory. Each takes its method's energies, and r²SCAN+rVV10's quantum vibrations of the atoms that the zero-point terms cover, with those under 50 cm⁻¹ raised to that. The spread is that of the methods with dispersion. It isn't the whole error, since tunnelling, other paths, anharmonic motion and the other atoms' entropy are left out. None is given where a barrier is too low for the theory, or from a molecule that the method binds by under 3kT. They haven't been checked against measurements, and aren't rates of growth or etching.", "tables": [{"of": "From the gas over the saddle. It's for a free site and an ideal gas at 1 Torr, and holds while adsorbed molecules mostly desorb again. None is given where they would mostly fill the site.", "rates": [{"celsius": 25, "log10_per_second": {"r²SCAN+rVV10": null, "HSE06-D3(BJ)": null, "rev-vdW-DF2": -5.5, "RPBE": -22.6}}, {"celsius": 250, "log10_per_second": {"r²SCAN+rVV10": -1.4, "HSE06-D3(BJ)": -3.0, "rev-vdW-DF2": -2.4, "RPBE": -12.1}, "spread_in_decades": 1.6}, {"celsius": 600, "log10_per_second": {"r²SCAN+rVV10": 0.0, "HSE06-D3(BJ)": -1.0, "rev-vdW-DF2": -0.6, "RPBE": -6.4}, "spread_in_decades": 1.0}]}, {"of": "From the adsorbed complex over the saddle. The molecule can desorb instead, so this doesn't rank gases by how readily they react.", "rates": [{"celsius": 25, "log10_per_second": {"r²SCAN+rVV10": -5.3, "HSE06-D3(BJ)": -9.2, "rev-vdW-DF2": -4.2, "RPBE": null}, "spread_in_decades": 5.0}, {"celsius": 250, "log10_per_second": {"r²SCAN+rVV10": 2.6, "HSE06-D3(BJ)": 0.3, "rev-vdW-DF2": 3.1, "RPBE": null}, "spread_in_decades": 2.8}, {"celsius": 600, "log10_per_second": {"r²SCAN+rVV10": 6.7, "HSE06-D3(BJ)": 5.3, "rev-vdW-DF2": 7.0, "RPBE": null}, "spread_in_decades": 1.7}]}, {"of": "Backwards from the path's end over the saddle.", "rates": [{"celsius": 25, "log10_per_second": {"r²SCAN+rVV10": 10.2, "HSE06-D3(BJ)": 10.5, "rev-vdW-DF2": 10.7, "RPBE": null}, "spread_in_decades": 0.5}, {"celsius": 250, "log10_per_second": {"r²SCAN+rVV10": 11.1, "HSE06-D3(BJ)": 11.2, "rev-vdW-DF2": 11.4, "RPBE": null}, "spread_in_decades": 0.3}, {"celsius": 600, "log10_per_second": {"r²SCAN+rVV10": 11.6, "HSE06-D3(BJ)": 11.6, "rev-vdW-DF2": 11.7, "RPBE": null}, "spread_in_decades": 0.1}]}]}, "notes": ["Where two minima follow each other on the path, the saddle between them wasn't located. They can differ in conformation or in bonding."], "states": {"about": "All of these are r²SCAN+rVV10's, unless a key names another method. An atom's number is its place in the cell, and a bonded neighbour is any atom within about 1.3 times the sum of the covalent radii, which at a saddle can be a mere contact. Energies count from the surface before the step, with any arriving gas far away. An imaginary wavenumber is from DFT's curvature along a direction that the optimiser's model gave, so its size is a lower limit. A slab's gap and edges are those of the whole thin slab at its k-points, surface states and underside included, so they aren't the material's own. Where a molecule has no bound empty level, its LUMO is a state of its box. The dipole is the whole cell's, and is positive where its positive end is on top.", "in_order": [{"state": "the surface before the step", "is": "a minimum", "bonded_neighbours_Å": {"Zr97": "O107 1.98, O73 2.00, O94 2.13, O76 2.26, O103 2.27, O100 2.28", "O103": "Zr91 2.08, Zr82 2.12, Zr97 2.27"}, "bader_charges_e": {"Zr97": 2.65, "O103": -1.33}, "gap_eV": {"r²SCAN+rVV10": 4.17, "HSE06-D3(BJ)": 5.26}, "band_edges_from_the_vacuum_eV": {"r²SCAN+rVV10": {"highest_filled": -6.88, "lowest_empty": -2.71}, "HSE06-D3(BJ)": {"highest_filled": -7.57, "lowest_empty": -2.31}}, "dipole_e_Å": 0.0}, {"state": "the arriving gas", "is": "a molecule of CCl₄", "lengths_Å": {"Cl110–C109": 1.77}, "bonded_neighbours_Å": {"C109": "Cl111 1.77, Cl112 1.77, Cl113 1.77, Cl110 1.77", "Cl110": "C109 1.77"}, "bader_charges_e": {"C109": 0.54, "Cl110": -0.13}, "homo_lumo_gap_eV": {"r²SCAN+rVV10": 5.31, "HSE06-D3(BJ)": 6.55}}, {"state": "the adsorbed complex", "is": "a minimum off the path, the lowest that was found with the gas whole, which may lie at another site", "energy_eV": -0.81, "lengths_Å": {"Cl110–C109": 1.75, "Cl113–Zr89": 2.96, "Cl112–Zr91": 2.96}, "bonded_neighbours_Å": {"Zr89": "O94 2.06, O78 2.12, O80 2.12, O68 2.13, O102 2.14, O87 2.15, Cl113 2.96", "Zr91": "O70 2.03, O103 2.09, O87 2.11, O94 2.16, O79 2.23, O101 2.27, Cl112 2.96", "C109": "Cl110 1.75, Cl111 1.76, Cl112 1.78, Cl113 1.81", "Cl110": "C109 1.75", "Cl112": "C109 1.78, Zr91 2.96", "Cl113": "C109 1.81, Zr89 2.96"}, "bader_charges_e": {"Zr89": 2.65, "Zr91": 2.65, "C109": 0.51, "Cl110": -0.1, "Cl112": -0.13, "Cl113": -0.17, "sum over the atoms from the gas": 0.0}, "gap_eV": {"r²SCAN+rVV10": 3.42, "HSE06-D3(BJ)": 4.68}, "dipole_e_Å": 0.32, "other_bonds_since_the_reactants": "Zr89–Cl113 and Zr91–Cl112 formed"}, {"state": "the path's start", "is": "a minimum", "energy_eV": -0.73, "lengths_Å": {"Cl110–C109": 1.81, "Zr97–Cl110": 4.66, "O103–C109": 4.14}, "other_bonds_since_the_reactants": "Zr90–Cl110 formed"}, {"state": "the saddle", "is": "a saddle", "energy_eV": 0.25, "lengths_Å": {"Cl110–C109": 2.85, "Zr97–Cl110": 3.92, "O103–C109": 3.51}, "imaginary_wavenumber_per_cm": 50, "bonded_neighbours_Å": {"Zr97": "O73 1.98, O107 1.99, O94 2.15, O100 2.23, O76 2.25, O103 2.31", "O103": "Zr91 2.09, Zr82 2.13, Zr97 2.31", "C109": "Cl111 1.63, Cl113 1.68, Cl112 1.68", "Cl110": "Zr90 2.60"}, "bader_charges_e": {"Zr97": 2.64, "O103": -1.33, "C109": 0.47, "Cl110": -0.7, "sum over the atoms from the gas": -0.05}, "gap_eV": {"r²SCAN+rVV10": 0.82, "HSE06-D3(BJ)": 1.61}, "dipole_e_Å": 0.89, "other_bonds_since_the_reactants": "Zr90–Cl110 formed"}, {"state": "intermediate 1", "is": "a minimum", "energy_eV": 0.19, "lengths_Å": {"Cl110–C109": 3.3, "Zr97–Cl110": 3.27, "O103–C109": 3.43}, "other_bonds_since_the_reactants": "Zr90–Cl110 formed"}, {"state": "the path's end", "is": "a minimum", "energy_eV": 0.13, "lengths_Å": {"Cl110–C109": 3.81, "Zr97–Cl110": 3.37, "O103–C109": 2.97}, "bonded_neighbours_Å": {"Zr97": "O107 1.98, O73 2.00, O94 2.17, O100 2.23, O76 2.24, O103 2.33", "O103": "Zr91 2.07, Zr82 2.13, Zr97 2.33", "C109": "Cl111 1.63, Cl113 1.67, Cl112 1.68", "Cl110": "Zr90 2.57"}, "bader_charges_e": {"Zr97": 2.65, "O103": -1.33, "C109": 0.45, "Cl110": -0.74, "sum over the atoms from the gas": -0.11}, "gap_eV": {"r²SCAN+rVV10": 1.01, "HSE06-D3(BJ)": 1.78}, "dipole_e_Å": 0.72, "other_bonds_since_the_reactants": "Zr90–Cl110 formed"}]}, "structures": {"about": "Positions in Å of the reacting groups and the atoms that hold them, with the vacuum along +z. The minima and saddles are r²SCAN+rVV10's. The slab is periodic in its plane, so two bonded atoms may be printed a cell apart.", "the path's start": "O73 0.42 10.21 12.32; O76 -2.41 11.05 12.67; Zr82 -3.55 12.94 13.37; Zr90 -3.62 9.47 13.39; Zr91 -0.47 14.41 13.65; O94 0.78 12.64 13.88; Zr97 -0.52 10.96 13.92; O100 -1.69 9.03 14.18; O103 -1.67 12.87 14.35; O107 1.02 10.07 14.82; C109 -3.08 10.37 17.33; Cl110 -3.87 8.98 16.49; Cl111 -3.79 11.86 16.74; Cl112 -1.33 10.36 17.00; Cl113 -3.34 10.17 19.07", "the saddle": "O73 0.47 10.27 12.30; O76 -2.39 11.05 12.69; Zr82 -3.52 12.93 13.30; Zr90 -3.59 9.50 13.50; Zr91 -0.45 14.43 13.64; O94 0.80 12.68 13.94; Zr97 -0.49 10.96 13.89; O100 -1.57 9.02 14.15; O103 -1.67 12.89 14.35; O107 1.04 10.08 14.82; C109 -2.55 12.17 17.67; Cl110 -3.70 10.16 16.01; Cl111 -3.32 13.36 16.87; Cl112 -0.95 11.78 17.31; Cl113 -3.25 11.41 18.98", "the path's end": "O73 0.45 10.28 12.32; O76 -2.36 11.08 12.68; Zr82 -3.50 12.92 13.32; Zr90 -3.58 9.52 13.48; Zr91 -0.44 14.45 13.61; O94 0.80 12.68 13.93; Zr97 -0.51 10.95 13.94; O100 -1.55 8.99 14.09; O103 -1.64 12.94 14.37; O107 1.04 10.08 14.82; C109 -1.81 13.82 17.20; Cl110 -3.30 10.61 15.80; Cl111 -3.36 14.04 16.76; Cl112 -0.66 15.03 16.91; Cl113 -1.26 12.35 17.74"}, "run_times": ["search for the step's paths with the learned potential PET-MAD and D3(BJ) (113 atoms): 3,462 s on 16 vCPUs (Intel Xeon).", "starts for a second search with the learned potential PET-MAD and D3(BJ) (113 atoms): 376 s on 8 vCPUs (AMD EPYC).", "searches for saddles and their ends with a learned potential, and not DFT (113 atoms): 95 s on one shared H100.", "single points on a second search's paths with the learned potential PET-MAD and D3(BJ) (113 atoms): 130 s on 4 vCPUs (AMD EPYC).", "r²SCAN+rVV10 relaxation, with the learned potential PET-MAD choosing the steps, 8 runs (108 to 113 atoms): 35 to 98 s each on 16 vCPUs (AMD EPYC, AMD EPYC 9755, Intel Xeon, Intel Xeon 6975P-C).", "r²SCAN+rVV10 single point, with a search for lower electronic states, 12 runs (108 to 113 atoms): 58 to 282 s each on 16 vCPUs (AMD EPYC, AMD EPYC 9755, Intel Xeon).", "r²SCAN+rVV10 relaxation of a molecule in the DFT code, with the learned potential PET-MAD choosing the steps (5 atoms): 26 s on 8 vCPUs (AMD EPYC).", "r²SCAN+rVV10 single point of a molecule in the DFT code, with a search for lower electronic states (5 atoms): 29 s on 8 vCPUs (AMD EPYC).", "r²SCAN+rVV10 search for saddles and their ends in the DFT code, with the learned potential PET-MAD choosing the steps (113 atoms): 1,480 s on 16 vCPUs (AMD EPYC).", "rev-vdW-DF2 single point, with a search for lower electronic states, 2 runs (108 to 113 atoms): 33 to 67 s each on 16 vCPUs (AMD EPYC, AMD EPYC 9755).", "RPBE single point, with a search for lower electronic states, 2 runs (108 to 113 atoms): 24 to 49 s each on 16 vCPUs (AMD EPYC, AMD EPYC 9755).", "HSE06-D3(BJ) single point, with a search for lower electronic states (113 atoms): 23 s on one H100.", "ωB97M-V single point, with a search for lower electronic states (113 atoms): 41 s on one H100.", "rev-vdW-DF2 single point of a molecule in the DFT code, with a search for lower electronic states (5 atoms): 22 s on 8 vCPUs (AMD EPYC).", "RPBE single point of a molecule in the DFT code, with a search for lower electronic states (5 atoms): 11 s on 8 vCPUs (AMD EPYC).", "HSE06-D3(BJ) single point of a molecule in the DFT code, with a search for lower electronic states (5 atoms): 22 s on 8 vCPUs (AMD EPYC).", "HSE06-D3(BJ) single point, with a search for lower electronic states (108 atoms): 19 s on one H200.", "rev-vdW-DF2 single points on 3 structures in the DFT code, with a search for lower electronic states (113 atoms): 293 s on 16 vCPUs (AMD EPYC).", "RPBE single points on 3 structures in the DFT code, with a search for lower electronic states (113 atoms): 155 s on 16 vCPUs (Intel Xeon).", "HSE06-D3(BJ) single points on 3 structures in the DFT code, with a search for lower electronic states (113 atoms): 43 s on one H200.", "r²SCAN+rVV10 force constants by finite differences in the DFT code, 4 runs (108 to 113 atoms): 610 to 1,423 s each on 16 vCPUs (Intel Xeon).", "r²SCAN+rVV10 force constants by finite differences in the DFT code (5 atoms): 99 s on 8 vCPUs (AMD EPYC)."]}